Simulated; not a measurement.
{"formula": "La2Si2O7", "space_group": "P-1", "property": "point defect", "of": {"defect": "P on Si's site", "site": ["Si", "2i", 0.1625, 0.8141, 0.0885]}, "method": {"name": "r²SCAN supercell at one k-point, searched from several starting structures in PBEsol, corrected for its size, and set against HSE06's band edges", "program": "VASP 6.6.1, with our DFT code for the band edges and the permittivity, and pydefect 0.10.1 for the correction", "known_error": "Twenty donors' levels were 0.15 eV from measured ones on average, but the seven deeper than 0.1 eV were 0.4 off and the worst 1.4; formation energies were 0.5 eV off for Schottky and Frenkel pairs, nearly all in halides, and a like calculation of neutral oxygen vacancies was 0.8 eV off."}, "notes": ["Only the nearest neighbours are listed, so longer bonds may be left out. An element's sites are numbered in the order in which the structure lists them.", "The remaining notes are on the crystal's structure and ground state.", "The gap in r²SCAN is typically 20 to 30% too narrow, by our tests."], "caution": "Some of these results are doubtful; see the notes after them.", "structure": {"cell": {"a": 6.82, "b": 6.875, "c": 12.517, "alpha": 82.84, "beta": 88.3, "gamma": 88.88}, "sites": [["La", "2i", 0.0809, 0.3337, 0.1558], ["La", "2i", 0.2377, 0.7152, 0.3517], ["La", "2i", 0.3226, 0.2631, 0.8615], ["La", "2i", 0.3692, 0.8671, 0.6394], ["Si", "2i", 0.1625, 0.8141, 0.0885], ["Si", "2i", 0.1634, 0.1942, 0.4118], ["Si", "2i", 0.2268, 0.3956, 0.6068], ["Si", "2i", 0.4302, 0.7844, 0.8962], ["O", "2i", 0.0037, 0.3266, 0.9517], ["O", "2i", 0.0182, 0.8663, 0.6546], ["O", "2i", 0.0608, 0.9817, 0.1499], ["O", "2i", 0.0766, 0.4155, 0.7086], ["O", "2i", 0.0926, 0.2832, 0.5242], ["O", "2i", 0.2937, 0.6384, 0.8385], ["O", "2i", 0.2974, 0.3521, 0.3363], ["O", "2i", 0.2995, 0.9035, 0.9827], ["O", "2i", 0.3035, 0.5971, 0.5423], ["O", "2i", 0.3085, 0.67, 0.1655], ["O", "2i", 0.3072, 0.0053, 0.447], ["O", "2i", 0.3804, 0.3151, 0.045], ["O", "2i", 0.4026, 0.2505, 0.6531], ["O", "2i", 0.4886, 0.9621, 0.8039]], "relaxed_in": "r²SCAN", "starting_structure": "a measured one from the Crystallography Open Database"}, "values": {"stable_charges": null, "transition_levels": null, "formation_energy_with_fermi_level_at_valence_band_top_eV": null, "formation_energy_with_fermi_level_in_mid_gap_eV": null}, "ground_state": {"method": "r²SCAN", "program": "our DFT code", "energy_above_hull_meV_per_atom": 0, "magnetic_order": "none"}, "notes_on_the_results": {"notes": ["Charges from +1 to −3 were calculated, in a supercell of 88 atoms whose images lie 9.6 Å apart. There, at one mean-value k-point, away from Γ, VASP relaxed 85 defect structures with PBEsol, and then, with r²SCAN, the best at each charge that the defect held. A relaxation stops, often at its first step in the second functional, once it is predicted to gain under 4 meV more in the first or 8 meV in the second, and that gain is counted. One that runs out of steps may have up to 50 meV left. The size correction (after Kumagai and Oba) uses a static permittivity of 12.8 to 15.3 by axis. Each of three sites of Si had its own search through the charges. The numbers here are for the site Si1, on which the defect costs least in PBEsol at a charge of +1. Of the four sites that Si has, only three were calculated.", "The band edges are HSE06's, by our DFT code, 6.8 eV apart. Aligned by the mean electrostatic potential, HSE06's valence-band top lies 0.76 eV below r²SCAN's, and its conduction-band bottom 0.64 eV above r²SCAN's, whose gap is 5.44 eV with the supercell's settings. Unless it is said below, a deep level stays put while those edges move, so its depth changes by that edge's shift.", "The defect's levels aren't settled, since at a charge of 0 and −2 a run didn't finish or didn't settle.", "The study goes on without counting those runs of the defect, so none of the numbers below is settled. As the Fermi level rises through the gap, the defect's charge goes from +1 to −1, then −3. (+1/−1) lies 5.06 eV above the valence-band top and 1.78 eV below the conduction-band bottom. It takes more than one electron at once (negative U), and there the charge 0 lies 0.37 eV higher with its electron self-trapped (and its self-interaction taken out). (−1/−3) lies 5.58 eV above the valence-band top and 1.25 eV below the conduction-band bottom. It takes more than one electron at once (negative U), and there the charge −2 lies 0.72 eV higher. A missing state could only deepen the donor level.", "At a charge of +1, it has 4 O at 1.51 to 1.58 Å, where Si had 4 O at 1.60 to 1.66 Å. At a charge of −1, it has 3 O at 1.59 to 1.64 Å, where Si had 4 O at 1.60 to 1.66 Å (of which 1 O is now 2.99 Å away), and lies 0.3 Å off the site, and one O atom has moved 1.6 Å away from the defect's site. At a charge of −3, it has 2 O at 1.63 to 1.67 Å, where Si had 4 O at 1.60 to 1.66 Å (of which 2 O are now 2.94 to 3.67 Å away), and lies 0.4 Å off the site, and one O atom has moved 2.5 Å away from the defect's site.", "Formation energy, not settled: −0.10 eV with the Fermi level in mid-gap (−3.52 eV at the valence-band top and −2.75 eV at the conduction-band bottom), under the conditions of growth that favour the defect most, with chemical potentials, counted from the elements at 0 K, of −0.11 eV for P and −1.53 eV for Si, in equilibrium with solid La₂SiO₅ from the Materials Project, solid LaP₅ from the Materials Project and solid LaPO₄ from the Materials Project. Where the energy is below zero, the defect would form until it had moved the Fermi level.", "At a charge of 0 the defect can capture a hole from the valence-band top, which frees 5.43 eV. Its luminescence isn't settled, since its levels aren't, so these numbers are only for information. The atoms then move, by 2.6 amu^½ Å in mass-weighted distance, and give 1.12 eV to phonons, so the emission peaks at 4.31 eV. Of that relaxation, 0.37 eV is the correction for the cell's size, mostly for the ions' polarisation beyond it. The motion and its forces are only those within the cell. By the forces that set off that motion, the phonons' mean energy is 60 meV, and so the Huang–Rhys factor is 19. That makes the band 0.61 eV wide at half its height in the cold, and 0.67 eV at 300 K. The two states' parabolas cross 4.1 eV up, which is the classical barrier to capture without light. Any error in HSE06's gap passes into these energies. This capture is at the level (+1/0), 5.43 eV above the valence-band top and 1.41 eV below the conduction-band bottom. That isn't among the levels above, since the state at a charge of 0 misses being stable by 0.37 eV where it comes nearest. In that state the electron traps itself. 100% of its orbital is on one La. The La's 10 bonds to O, of 2.40 to 3.29 Å, change by between −0.04 and +0.21 Å.", "At a charge of 0, −2 and −3 at least one starting structure didn't settle, or rearranged the whole cell, and is left out. Much of the conduction-band bottom lies on La, whose 4f levels r²SCAN misplaces, so the defect's levels are less sure than usual.", "The levels on the other sites are only for information, and are from r²SCAN's energies, counted from HSE06's valence-band top. On Si4 it costs 0.16 eV more in mid-gap, and has (+1/−1) at 4.98 eV; (−1/−3) at 5.69 eV, though that isn't settled. On Si2 it costs 0.32 eV more in mid-gap, and has (+1/−1) at 4.90 eV; (−1/−3) at 5.80 eV. On Si4 the levels aren't settled, since at a charge of 0, −2 and −3 a run didn't finish or didn't settle. So a lower state on another site may have been missed."]}, "run_times": {"this_property": ["Our DFT code, r²SCAN single point (44 atoms, 16 k-points): 25 s on 4 vCPUs (Intel Xeon 6975P-C).", "Our DFT code, HSE06 single point with band energies (44 atoms, 12 k-points, bands at 8 k-points): 15 min on 16 vCPUs (AMD EPYC).", "Our DFT code, r²SCAN single point with band energies (44 atoms, 36 k-points, bands at 4 k-points): 16 s on 16 vCPUs (AMD EPYC).", "Our DFT code, r²SCAN DFPT Γ-point phonons, permittivity and Born charges with their ground state (44 atoms, 16 k-points, further k-points of its own for the field's response): 1.8 min on 16 vCPUs (AMD EPYC).", "pydefect, finite-size charge corrections, 92 runs: 2 to 7 s each on 4 vCPUs, summing to 4.4 min.", "Its runs, timed or not, include those on the perfect crystal, and any on an element, but not those behind its hull of competing phases."]}}